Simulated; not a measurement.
{"formula": "TiGe", "space_group": "Pnma", "property": "relaxed structure and formation energy", "method": {"name": "r²SCAN", "program": "dft", "known_error": "On alloys and other crystals with few anions or none in our tests, it missed measured formation enthalpies by 0.05 eV per atom and volumes by 1.5% on average. Its competing phases and elements may have used one too. Put on one zero, their energies agreed within 0.13 meV per atom in nine of ten, but about one magnetic run in fifty ended in another state."}, "notes": ["A learned potential took the relaxation's first steps, and DFT finished it. No distortion of lower symmetry was looked for, except any that an order of spins or orbitals brings, so the crystal may be unstable against one.", "The hull is built from a list of measured and predicted phases of these elements, in the same method. Most of those were relaxed by a learned potential and then loosely by DFT, which in a few left the potential's cell as it was.", "In our tests the cohesive energies of 22 transition metals missed by 0.4 eV per atom on average, and a compound carries its elements' errors in proportion.", "The states at the Fermi level are averaged over about 0.1 eV.", "The formation energy is relative to ω-Ti (lower in r²SCAN than its usual form) and diamond Ge.", "Our list of phases has no other structure of this formula, so none was compared."], "structure": {"cell": {"a": 6.689, "b": 3.732, "c": 5.108}, "sites": [["Ti", "4c", 0.1772, 0.25, 0.1341], ["Ge", "4c", 0.0503, 0.25, 0.6594]], "relaxed_in": "r²SCAN", "before_relaxation": {"source": "a calculated one, made by putting other elements into a structure from the Materials Project or the Crystallography Open Database and relaxing it with the learned potential PET-OMat", "space_group": "Pnma", "cell": {"a": 6.734, "b": 3.777, "c": 5.106}, "sites": [["Ti", "4c", 0.1823, 0.25, 0.1363], ["Ge", "4c", 0.047, 0.25, 0.6623]]}}, "values": {"formation_energy_eV_per_atom": -0.628, "energy_above_hull_meV_per_atom": 35, "cohesive_energy_eV_per_atom": 4.91, "band_gap_eV": 0.0, "states_at_fermi_level_per_eV_per_atom": 0.22, "unenhanced_sommerfeld_coefficient_mJ_per_K2_per_mol_of_atoms": 0.51, "density_g_per_cm3": 6.28, "volume_Å3_per_atom": 15.94, "magnetic_order": "none", "dimensions_of_bonding": 3, "is_polar": false, "nearest_neighbours_Å": {"Ge–Ge": 2.57, "Ti–Ge": 2.57}, "neighbours": {"Ti": "7 Ge at 2.57 to 2.91 Å and 6 Ti at 3.31 Å", "Ge": "2 Ge at 2.57 Å and 7 Ti at 2.57 to 2.91 Å"}, "lowest_mixture_of_other_formulas": [{"formula": "Ti5Ge4", "space_group": "Pnma", "share_of_atoms": 0.9, "formation_energy_eV_per_atom": -0.737, "structure_is_from": "the Materials Project"}, {"formula": "Ge", "share_of_atoms": 0.1}], "energy_above_that_mixture_meV_per_atom": 35}, "measured": ["Measured on TiGe (orthorhombic, Pmm2): density 5.86 g/cm³."], "notes_on_the_results": {"notes": ["The relaxed crystal is itself among the listed phases, one built by analogy with a form of TiSi.", "No lower state came from starting with parallel spins.", "It has no gap, as the valence and conduction bands overlap, by at least 0.42 eV."]}, "run_times": {"relaxation_and_ground_state": ["The learned potential PET-MAD, first guess at the structure, which DFT may not use (8 atoms): 12 s on 4 vCPUs (Intel Xeon).", "r²SCAN single point, 5 runs (8 atoms): from 6 s (72 k-points, spin-polarised) to 16 s (700 k-points) on 4 vCPUs, summing to 46 s.", "r²SCAN relaxation, 2 runs (8 atoms): 10 s (144 k-points, 6 steps) and 13 s (280 k-points, 4 steps) on 4 vCPUs (Intel Xeon 6975P-C).", "r²SCAN single point with band energies, 4 runs (8 atoms, 360 k-points): from 6 s (bands at 40 k-points) to 28 s (bands at 932 k-points) on 4 vCPUs, summing to 62 s.", "Together these used 9.5 vCPU-minutes."]}}